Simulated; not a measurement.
{"formula": "TlAg2CaF8", "space_group": "P2/m", "property": "relaxed structure and formation energy", "method": {"name": "r²SCAN", "program": "our DFT code", "known_error": "On oxides and halides in our tests, it missed measured formation enthalpies by 0.07 eV per atom and volumes by 1% on average. Its competing phases and elements may have used any of our builds. Put on one zero, their energies agreed within 0.13 meV per atom in nine of ten, but about one magnetic run in fifty ended in another state."}, "notes": ["The values with spin–orbit coupling rest on a further run, with no atom moved and the spins started along c. All the others leave it out. In our tests on six compounds, our DFT code and VASP differed by 0.01 eV per atom on average in the coupling's effect on the formation energy.", "The hull is built from a list of measured and predicted phases of these elements, in the same method. Most of those were relaxed by a learned potential and then loosely by DFT, which in a few left the potential's cell as it was.", "In our tests the cohesive energies of 22 transition metals missed by 0.4 eV per atom on average, and a compound carries its elements' errors in proportion.", "Without spin–orbit coupling, which lowers free atoms of Tl, Pb, Bi and Po, the cohesive energy is too high.", "The states at the Fermi level are averaged over about 0.1 eV.", "A label such as F1 counts that element's sites, in the structure's order.", "The formation energy is relative to hcp Tl, fcc Ag, fcc Ca and F₂ molecules.", "Our list of phases has no other structure of this formula, so none was compared.", "Without a U, r²SCAN can turn an insulating oxide or halide with moments into a metal.", "r²SCAN can give a metal moments that are too large, or that the real one lacks, and can choose the wrong order."], "caution": "Some of these results are doubtful; see the notes after them.", "values": {"formation_energy_eV_per_atom": -2.243, "energy_above_hull_meV_per_atom": 29, "cohesive_energy_eV_per_atom": 3.65, "band_gap_eV": 0.0, "states_at_fermi_level_per_eV_per_atom": 0.3, "unenhanced_sommerfeld_coefficient_mJ_per_K2_per_mol_of_atoms": 0.71, "density_g_per_cm3": 6.17, "volume_Å3_per_atom": 13.72, "magnetic_order": "ferromagnetic", "kind_of_order_is_decided_in_this_method": false, "net_moment_μB_per_formula_unit": 1.0, "formation_energy_with_spin_orbit_eV_per_atom": -2.233, "band_gap_with_spin_orbit_eV": 0.0, "states_at_fermi_level_with_spin_orbit_per_eV_per_atom": 0.31, "dimensions_of_bonding": 3, "is_polar": false, "nearest_neighbours_Å": {"Ag–F": 2.2, "Tl–F": 2.2, "Ca–F": 2.33}, "neighbours": {"Tl": "8 F (2 at 2.20, 2 at 2.21 and 4 at 2.37 Å) [TlF₈ cube]", "Ag": "8 F at 2.20 to 2.55 Å [AgF₈ cube]", "Ca": "8 F (2 at 2.33, 2 at 2.37 and 4 at 2.40 Å) [CaF₈ cube]", "F1 and F2": "1 Tl at 2.20 to 2.21 Å, 1 Ca at 2.33 to 2.37 Å and 2 Ag at 2.48 Å", "F3": "2 Ag at 2.25 and 2.55 Å and 2 Tl at 2.37 Å", "F4": "2 Ag at 2.20 and 2.47 Å and 2 Ca at 2.40 Å"}, "shortest_distances_of_other_pairs_Å": {"Ag–Ag": 3.71, "Tl–Ca": 3.76, "Ag–Ca": 3.8, "Tl–Ag": 3.82, "Tl–Tl": 3.98, "Ca–Ca": 3.98}, "lowest_mixture_of_other_formulas": [{"formula": "CaAgF4", "space_group": "I4/mcm", "share_of_atoms": 0.5, "formation_energy_eV_per_atom": -2.798, "structure_is_by_analogy": true}, {"formula": "TlAg2F5", "space_group": "Pnma", "share_of_atoms": 0.333, "formation_energy_eV_per_atom": -1.617, "structure_is_from": "Alexandria"}, {"formula": "TlF3", "space_group": "Pnma", "share_of_atoms": 0.167, "formation_energy_eV_per_atom": -2.006, "structure_is_from": "the Materials Project"}], "energy_above_that_mixture_meV_per_atom": 29}, "structure": {"cell": {"a": 5.511, "b": 3.977, "c": 7.523, "beta": 93.24}, "sites": [["Tl", "1a", 0, 0, 0], ["Ag", "2n", 0.4994, 0.5, 0.2533], ["Ca", "1c", 0, 0, 0.5], ["F", "2m", 0.2313, 0, 0.25], ["F", "2m", 0.2367, 0, 0.7734], ["F", "2n", 0.2357, 0.5, 0.014], ["F", "2n", 0.2442, 0.5, 0.5122]], "relaxed_in": "r²SCAN", "before_relaxation": {"source": "a calculated one from the Alexandria database", "space_group": "P2/m", "cell": {"a": 5.625, "b": 4.048, "c": 7.655, "beta": 94.02}, "sites": [["Tl", "1a", 0, 0, 0], ["Ag", "2n", 0.4989, 0.5, 0.2533], ["Ca", "1c", 0, 0, 0.5], ["F", "2m", 0.2308, 0, 0.2535], ["F", "2m", 0.2353, 0, 0.7763], ["F", "2n", 0.2344, 0.5, 0.0172], ["F", "2n", 0.2401, 0.5, 0.5165]]}}, "notes_on_the_results": {"notes": ["DFT reaches this structure both by itself and after a learned potential has taken the relaxation's first steps. No distortion of lower symmetry was looked for, except any that an order of spins or orbitals brings, so the crystal may be unstable against one.", "Through its 8 F, Tl shares edges with 2 Tl, 8 Ag and 2 Ca. Through its 8 F, Ag shares edges with 4 Tl, 4 Ag and 4 Ca. Through its 8 F, Ca shares edges with 2 Tl, 8 Ag and 2 Ca.", "The magnetic order is undecided, since the lowest states are too close to rank with confidence.", "Its Fermi level lies about 0.2 eV above a gap of about 0.3 eV, with 1 electron between them for every 12 atoms, and about 0.2 eV below a gap of about 1.0 eV, with 1 hole between them for every 12 atoms."]}, "run_times": {"relaxation_and_ground_state": ["The learned potential PET-MAD, first guess at the structure, which DFT may not use (12 atoms): 13 s on 4 vCPUs (Intel Xeon).", "Our DFT code, r²SCAN single point, 3 runs (12 atoms): from 9 s (168 k-points, light settings) to 14 s (48 k-points, spin-polarised) on 4 vCPUs (Intel Xeon), summing to 35 s.", "Our DFT code, r²SCAN single point, 26 runs (spin-polarised): from 4 s (12 atoms, 168 k-points, light settings) to 1.8 min (24 atoms, 320 k-points) on 16 vCPUs, summing to 7.6 min.", "Our DFT code, r²SCAN relaxation, 2 runs (12 atoms, spin-polarised): 14 s (90 k-points, 6 steps) and 18 s (240 k-points, 7 steps) on 16 vCPUs (Intel Xeon).", "Our DFT code, r²SCAN single point with band energies, 2 runs (12 atoms, 640 k-points, spin-polarised): 37 s (bands at 29 k-points) and 55 s (bands at 382 k-points) on 16 vCPUs (Intel Xeon).", "Our DFT code, r²SCAN single point with density of states (12 atoms, 120 k-points, 960-point k-mesh for the density of states, spin-polarised): 32 s on 16 vCPUs (Intel Xeon).", "Our DFT code, r²SCAN+SOC single point with density of states (12 atoms, 120 k-points, 960-point k-mesh for the density of states): 3.0 min on 16 vCPUs (Intel Xeon).", "Together these used 3.6 vCPU-hours."]}}